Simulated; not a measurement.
{"formula": "Mg30NiMnO32", "space_group": "P4/mmm", "property": "effective masses", "method": {"name": "r²SCAN+U without spin–orbit coupling or phonons, as the bare bands' conductivity masses, averaged over each edge's carriers at 300 K", "program": "The DFT code and BoltzTraP2 26.3.1"}, "notes": ["A carrier's mass is the harmonic mean over directions.", "The distance to the next band is the least at one k-point, among the states within 0.1 eV of the edge.", "A density-of-states mass is that of one band with both spins which would hold as many carriers.", "The moments are held in their order, which a real crystal may have lost at 300 K. Another order, even of nearly the same energy, can halve or double a heavy mass.", "The calculated cell is nearly 32 copies of a smaller one. That folds the bands, so the next band can be the same one, brought from another wavevector.", "These masses can depend strongly on the U, and with the same U two codes differed by a quarter in one of our tests. Real carriers in such a crystal may hop as small polarons, which are left out.", "The remaining notes are on the crystal's structure and ground state.", "In our tests on oxides, the gap in r²SCAN with a U missed measured ones by 0.5 eV on average, and was about as often too wide as too narrow.", "r²SCAN+U can choose the wrong magnetic order, or give one to a crystal that really has none."], "caution": "Some of these results are doubtful; see the notes after them.", "values": {"electron_mass_mₑ": 35, "electron_masses_by_direction_mₑ": {"in the ab plane": 44, "along c": 25}, "electron_density_of_states_mass_mₑ": 12, "effective_density_of_conduction_states_at_300_K_per_cm3": 1.1e+21, "distance_to_the_next_conduction_band_of_its_spin_eV": 0.0, "distance_to_the_conduction_bottom_of_the_other_spin_eV": 0.68, "hole_mass_mₑ": 6.8, "hole_masses_by_direction_mₑ": {"in the ab plane": 23, "along c": 2.8}, "hole_density_of_states_mass_mₑ": 6.9, "effective_density_of_valence_states_at_300_K_per_cm3": 4.6e+20, "distance_to_the_next_valence_band_of_its_spin_eV": 0.0, "distance_to_the_valence_top_of_the_other_spin_eV": 1.37}, "structure": {"cell": {"a": 8.424, "c": 8.425}, "sites": [["Mg", "1a", 0, 0, 0], ["Mg", "1b", 0, 0, 0.5], ["Mg", "2e", 0, 0.5, 0.5], ["Mg", "2f", 0, 0.5, 0], ["Mg", "4j", 0.2506, 0.2506, 0], ["Mg", "4k", 0.2491, 0.2491, 0.5], ["Mg", "8s", 0.25, 0, 0.2498], ["Mg", "8t", 0.2496, 0.5, 0.2485], ["Ni", "1c", 0.5, 0.5, 0], ["Mn", "1d", 0.5, 0.5, 0.5], ["O", "2g", 0, 0, 0.2498], ["O", "2h", 0.5, 0.5, 0.2454], ["O", "4i", 0, 0.5, 0.2491], ["O", "4l", 0.2499, 0, 0], ["O", "4m", 0.2492, 0, 0.5], ["O", "4n", 0.2479, 0.5, 0], ["O", "4o", 0.2438, 0.5, 0.5], ["O", "8r", 0.2504, 0.2504, 0.25]], "relaxed_in": "r²SCAN+U (U = 2.4 eV on Ni and 1.7 eV on Mn)", "starting_structure": "a calculated one from the Materials Project"}, "ground_state": {"method": "r²SCAN+U", "program": "dft", "energy_above_hull_meV_per_atom": 4, "magnetic_order": "ferrimagnetic", "kind_of_order_is_decided_in_this_method": false}, "notes_on_the_results": {"notes": ["The remaining notes are on the crystal's structure and ground state.", "The lowest calculated mixture of competing phases rests on the fitted energy of Ni, with which that metal's compounds are usually off by 0.1 eV for each of its atoms, and seldom by over 0.3. Alloys and other metal-rich compounds of Ni are left out in r²SCAN+U, and one of them might lower the mixture.", "The magnetic order is undecided, since the lowest states are too close to rank with confidence."], "on_the_method": {"known_error": "We have no test on magnets or on bands as narrow as its electrons' and holes', whose masses depend strongly on the functional and the U, and whose real carriers often hop as small polarons."}}, "run_times": {"this_property": ["r²SCAN+U single point with band energies, 7 runs (64 atoms, 96 k-points, spin-polarised): from 39 s (bands at 18 k-points) to 4.5 min (bands at 160 k-points) on 16 vCPUs (AMD EPYC), summing to 23 min.", "BoltzTraP2, band interpolation and Boltzmann transport (64 atoms, 4 bands, 332 irreducible k-points): 3 s on 4 vCPUs (AMD EPYC).", "Together these used 6.1 vCPU-hours."]}}